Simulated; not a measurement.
{"formula": "C12H14N2O4SZn", "space_group": "P-1", "property": "relaxed structure and formation energy", "method": {"name": "r²SCAN+rVV10", "program": "dft", "known_error": "On molecular and organic crystals with hydrogen in our tests, none with a Hubbard U, it put 14 formation energies 0.1 eV per atom below their measured enthalpies, and made volumes 5% too small, on average. Its competing phases and elements may have used any of our builds. Put on one zero, their energies agreed within 0.13 meV per atom in nine of ten, but about one magnetic run in fifty ended in another state."}, "notes": ["The hull is built from a list of measured and predicted phases of these elements, in the same method. Most of those were relaxed by a learned potential and then loosely by DFT, which in a few left the potential's cell as it was.", "The formation energy leaves out zero-point energy, which matters with so much hydrogen.", "The cohesive energy is relative to free atoms, and not to free molecules.", "An organic compound can lie far above the hull and still keep, since its bonds change only over high barriers.", "The groups are judged by their atoms' distances, and leave out bonds to metals.", "A label such as N1 counts that element's sites, in the structure's order.", "The formation energy is relative to N₂ molecules, H₂ molecules, hcp Zn, graphite, O₂ molecules and orthorhombic S₈.", "Our list of phases has no other structure of this formula, so none was compared.", "In a crystal of molecules, the gap in r²SCAN+rVV10 was typically 35 to 45% narrower than by G₀W₀ in our tests."], "structure": {"cell": {"a": 7.171, "b": 9.531, "c": 10.947, "alpha": 114.02, "beta": 96.45, "gamma": 105.31}, "sites": [["N", "2i", 0.0878, 0.3287, 0.3817], ["N", "2i", 0.2506, 0.4581, 0.6488], ["H", "2i", 0.0223, 0.7426, 0.9484], ["H", "2i", 0.1047, 0.8698, 0.7926], ["H", "2i", 0.1459, 0.6286, 0.1234], ["H", "2i", 0.1652, 0.1421, 0.7772], ["H", "2i", 0.2756, 0.0303, 0.009], ["H", "2i", 0.2285, 0.0268, 0.1649], ["H", "2i", 0.2301, 0.4698, 0.0231], ["H", "2i", 0.2711, 0.4317, 0.8255], ["H", "2i", 0.3065, 0.0563, 0.7196], ["H", "2i", 0.3982, 0.649, 0.1692], ["H", "2i", 0.394, 0.6782, 0.4046], ["H", "2i", 0.4233, 0.9655, 0.1022], ["H", "2i", 0.481, 0.7912, 0.6147], ["H", "2i", 0.5123, 0.7167, 0.9761], ["Zn", "2i", 0.0724, 0.2241, 0.5162], ["C", "2i", 0.0026, 0.2525, 0.2464], ["C", "2i", 0.0495, 0.324, 0.1612], ["C", "2i", 0.1918, 0.4802, 0.2167], ["C", "2i", 0.2232, 0.4802, 0.438], ["C", "2i", 0.2464, 0.561, 0.1279], ["C", "2i", 0.2798, 0.5584, 0.3581], ["C", "2i", 0.3078, 0.5551, 0.5884], ["C", "2i", 0.3219, 0.5169, 0.7842], ["C", "2i", 0.344, 0.0517, 0.1119], ["C", "2i", 0.4375, 0.7148, 0.6645], ["C", "2i", 0.4542, 0.6744, 0.8665], ["C", "2i", 0.4857, 0.2232, 0.194], ["O", "2i", 0.03, 0.826, 0.3174], ["O", "2i", 0.2225, 0.8955, 0.5362], ["O", "2i", 0.261, 0.1089, 0.4602], ["O", "2i", 0.2862, 0.1245, 0.8082], ["S", "2i", 0.2421, 0.9292, 0.4099]], "relaxed_in": "r²SCAN+rVV10", "before_relaxation": {"source": "a measured one from the Crystallography Open Database", "space_group": "P-1", "cell": {"a": 7.534, "b": 9.621, "c": 11.051, "alpha": 113.23, "beta": 96.93, "gamma": 106.75}, "sites": [["N", "2i", 0.0933, 0.3282, 0.3794], ["N", "2i", 0.2506, 0.4559, 0.6438], ["H", "2i", 0.0083, 0.7283, 0.9321], ["H", "2i", 0.0866, 0.8505, 0.7951], ["H", "2i", 0.1412, 0.5876, 0.095], ["H", "2i", 0.185, 0.168, 0.8], ["H", "2i", 0.2564, 0.0478, 0.045], ["H", "2i", 0.2748, 0.0205, 0.176], ["H", "2i", 0.2773, 0.4915, 0.0505], ["H", "2i", 0.2799, 0.455, 0.8232], ["H", "2i", 0.285, 0.072, 0.749], ["H", "2i", 0.357, 0.6621, 0.179], ["H", "2i", 0.3734, 0.6607, 0.395], ["H", "2i", 0.4109, 0.9808, 0.0815], ["H", "2i", 0.4761, 0.7794, 0.6181], ["H", "2i", 0.4974, 0.7119, 0.9509], ["Zn", "2i", 0.0747, 0.2205, 0.5132], ["C", "2i", 0.007, 0.2535, 0.2435], ["C", "2i", 0.0531, 0.3261, 0.1609], ["C", "2i", 0.1921, 0.4812, 0.2173], ["C", "2i", 0.2249, 0.4785, 0.435], ["C", "2i", 0.247, 0.5632, 0.1271], ["C", "2i", 0.2788, 0.557, 0.3549], ["C", "2i", 0.3084, 0.5543, 0.5838], ["C", "2i", 0.3212, 0.5196, 0.7802], ["C", "2i", 0.3445, 0.0528, 0.1184], ["C", "2i", 0.4384, 0.7139, 0.6608], ["C", "2i", 0.4502, 0.6742, 0.8575], ["C", "2i", 0.4885, 0.2246, 0.2011], ["O", "2i", 0.0362, 0.8313, 0.328], ["O", "2i", 0.2123, 0.9044, 0.5463], ["O", "2i", 0.2567, 0.1118, 0.4676], ["O", "2i", 0.2717, 0.1373, 0.8183], ["S", "2i", 0.2364, 0.9355, 0.4225]]}}, "values": {"formation_energy_eV_per_atom": -0.342, "energy_above_hull_meV_per_atom": 181, "cohesive_energy_eV_per_atom": 4.78, "band_gap_eV": 2.33, "gap_is_direct": true, "least_direct_gap_eV": 2.33, "density_g_per_cm3": 1.81, "volume_Å3_per_atom": 9.39, "magnetic_order": "none", "covalent_groups_of_non_metals_per_formula_unit": {"C12H12N2": 1, "H2O": 1, "SO3": 1}, "dimensions_of_bonding": 0, "is_polar": false, "nearest_neighbours_Å": {"H–O": 0.98, "H–C": 1.08, "N–C": 1.33, "C–C": 1.38, "O–S": 1.53, "Zn–O": 1.96}, "neighbours": {"N1 and N2": "2 C at 1.33 to 1.35 Å (119° apart) and 1 Zn at 2.04 to 2.09 Å", "H1, H2, H3, H5, H6, H7, H8, H10, H11, H12, H13 and H14": "1 C at 1.08 to 1.10 Å", "H4 and H9": "1 O at 0.98 Å, facing 1 O at 1.81 to 1.87 Å (O–H···O 154 to 165°)", "Zn": "3 O (1 at 1.96, 1 at 2.01 and 1 at 2.22 Å) and 2 N at 2.04 and 2.09 Å", "C1 and C8": "1 H at 1.08 to 1.09 Å, 1 N at 1.33 Å and 1 C at 1.38 to 1.39 Å (N–C–C 122 to 123°)", "C2, C6, C10 and C11": "1 H at 1.08 to 1.09 Å and 2 C at 1.38 to 1.40 Å (C–C–C 119 to 120°)", "C3 and C12": "3 C at 1.39 to 1.49 Å", "C4 and C7": "1 N at 1.35 Å and 2 C at 1.39 to 1.48 Å", "C5 and C9": "3 H at 1.09 to 1.10 Å and 1 C at 1.49 Å", "O1 and O2": "1 S at 1.54 to 1.55 Å and 1 Zn at 2.01 to 2.22 Å (S–O–Zn 92 to 100°)", "O3": "1 S at 1.53 Å and 1 Zn at 1.96 Å (S–O–Zn 132°)", "O4": "2 H at 0.98 Å (101° apart)", "S": "3 O (1 at 1.53, 1 at 1.54 and 1 at 1.55 Å)"}, "shortest_distances_of_other_pairs_Å": {"Zn–Zn": 3.97}, "lowest_mixture_of_other_formulas": [{"formula": "NH3·H2O", "space_group": "Pbca", "share_of_atoms": 0.412, "formation_energy_eV_per_atom": -0.675}, {"formula": "C", "share_of_atoms": 0.353}, {"formula": "H2O", "space_group": "R-3", "share_of_atoms": 0.176, "formation_energy_eV_per_atom": -1.067, "structure_is_from": "the Materials Project"}, {"formula": "ZnS", "space_group": "F-43m", "share_of_atoms": 0.059, "formation_energy_eV_per_atom": -0.973, "structure_is_from": "the Materials Project"}], "energy_above_that_mixture_meV_per_atom": 181}, "measured": ["Measured at an unlisted temperature: a = 7.534 Å, b = 9.621 Å, c = 11.051 Å, α = 113.23°, β = 96.93° and γ = 106.75° (Acta Crystallographica C, 2005; COD 2014714). The relaxed volume is 6.0% smaller. In the measured cell, the relaxed fractional coordinates put every atom but H within 0.20 Å of its measured place, and every H within 0.43 Å. A measured place of H is often rough, above all where it was found with X-rays, which hardly see H and put it too near the atom that it is bonded to."], "notes_on_the_results": {"notes": ["DFT reaches this structure both by itself and after a learned potential has taken the relaxation's first steps. No distortion of lower symmetry was looked for, except any that an order of spins or orbitals brings, so the crystal may be unstable against one.", "Its volume ends 6% smaller than in the measured structure from which it began. The calculation leaves out thermal and zero-point expansion.", "Through its 2 N and 3 O, Zn shares an edge with 1 S, and a corner with 1 S. Through its 3 O, S shares an edge with 1 Zn, and a corner with 1 Zn. That count leaves out C.", "The strongest bonds, judged by their lengths, form separate Zn₂C₂₄O₆N₄H₂₄S₂ and H₂O groups, and the shortest contact between those is H–O at 1.81 Å. Between atoms other than H it is O–O at 2.77 Å.", "No moments survive from a start with parallel spins.", "The band gap is direct, at Γ. The valence bands are as high at the zone-boundary point k = (0, 0.5, 0), to within 0.01 eV. Here k is in the reciprocal axes of the conventional cell."]}, "run_times": {"relaxation_and_ground_state": ["The learned potential PET-MAD, first guess at the structure, which DFT may not use (68 atoms): 52 s on 4 vCPUs (AMD EPYC).", "r²SCAN+rVV10 single point, 2 runs (68 atoms, 18 k-points, spin-polarised): 12 s each on 16 vCPUs (AMD EPYC).", "r²SCAN+rVV10 relaxation, 5 runs (68 atoms): from 19 s (24 k-points, 2 steps) to 90 s (18 k-points, 16 steps) on 16 vCPUs, summing to 3.2 min.", "r²SCAN+rVV10 single point with band energies, 2 runs (68 atoms, 24 k-points): 11 s (bands at 14 k-points) and 21 s (bands at 76 k-points) on 16 vCPUs (AMD EPYC).", "Together these used 70 vCPU-minutes."]}}